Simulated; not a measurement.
{"formula": "Sr2MgMoO6", "space_group": "I4/m", "property": "point defect", "of": {"defect": "Li on Mg's site"}, "method": {"name": "HSE06 supercell at one k-point, with the atoms held where r²SCAN left them after a search in PBEsol, and corrected for its size", "program": "VASP 6.6.1, with our DFT code for the band gap and the permittivities, and pydefect 0.10.1 for the correction", "known_error": "Only two deep acceptors' levels were checked, which were 0.06 and 0.13 eV deeper than measured."}, "notes": ["Charges from +3 to −1 were calculated, in a supercell of 60 atoms whose images lie 9.6 Å apart. There, at one mean-value k-point, away from Γ, VASP relaxed 16 defect structures with PBEsol, and then, with r²SCAN, the best at each charge that the defect held. A relaxation stops, often at its first step in the second functional, once it is predicted to gain under 4 meV more in the first or 8 meV in the second, and that gain is counted. One that runs out of steps may have up to 50 meV left. The size correction (after Kumagai and Oba) uses a static permittivity of 21 to 25 by axis.", "Only the nearest neighbours are listed, so longer bonds may be left out.", "In such a compound of Mo, HSE06's gap may be too wide as well as too narrow, and the levels' depths err with it.", "The remaining notes are on the crystal's structure and ground state.", "A measured crystal that otherwise matches it is reported with a distortion to a lower symmetry, which the calculated one lacks.", "The gap in r²SCAN is typically 20 to 30% too narrow, by our tests."], "caution": "Some of these results are doubtful; see the notes after them.", "values": {"host_band_gap_eV": 3.54, "stable_charges": null, "transition_levels": [{"charges": "+2/-1", "above_valence_band_eV": null, "below_conduction_band_eV": null}]}, "structure": {"cell": {"a": 5.559, "c": 7.96}, "sites": [["Sr", "4d", 0, 0.5, 0.25], ["Mg", "2a", 0, 0, 0], ["Mo", "2b", 0, 0, 0.5], ["O", "4e", 0, 0, 0.259], ["O", "8h", 0.2239, 0.2946, 0]], "relaxed_in": "r²SCAN", "starting_structure": "a calculated one from the Materials Project"}, "ground_state": {"method": "r²SCAN", "program": "our DFT code", "energy_above_hull_meV_per_atom": 0, "magnetic_order": "none"}, "notes_on_the_results": {"notes": ["VASP then ran HSE06 on four of the defect's structures and on the perfect cell, with the atoms held. Those are the states that were stable in r²SCAN or might become so, and the hybrid hasn't tested any other charge. The valence-band top is the perfect cell's highest level, moved by r²SCAN's step from its k-point to the true top, and the gap of 3.5 eV is HSE06's by our DFT code.", "The study in r²SCAN has these doubts. The closed shell at a charge of +1 came out unstable beside a stable open one, from whose structure it wasn't started. So a lower form or spin of it may have been missed, and its energy and levels aren't settled. The hybrid ran only on its structures, so a level beside a charge of +1 isn't settled here either.", "As the Fermi level rises through the gap, the defect's charge seems to go from +2 to −1. (+2/−1) isn't settled, and came out 1.11 eV above the valence-band top and 2.43 eV below the conduction-band bottom. It takes more than one electron at once (negative U), and there the charge +1 lies 0.09 eV higher and 0 lies 0.51 eV higher.", "Counting from the valence-band top, the study from r²SCAN's energies, in the same gap, has (+2/−1) at 0.98 eV. Not all of that study's levels are settled.", "At a charge of −1, it has 6 O at 2.07 to 2.11 Å, where Mg had 6 O at 2.06 Å. At a charge of +2, with one unpaired electron and 89% of the atoms' spin on two O, it has 6 O at 1.87 to 2.16 Å, where Mg had 6 O at 2.06 Å, and lies 0.3 Å off the site, and one O atom has moved 1.5 Å off its site, and two O have formed a bond of 1.36 Å.", "At a charge of +2, HSE06 leaves a force of 2.2 eV/Å, net of any in the perfect cell, on an atom, so that state might gain up to some tenths of an eV by relaxing."]}, "run_times": {"this_property": ["Our DFT code, r²SCAN single point (10 atoms, 4×4×4 k-mesh): 7 s on 4 vCPUs (AMD EPYC).", "Our DFT code, HSE06 single point with band energies (10 atoms, 4×4×4 k-mesh, bands at 3 k-points): 27 s on 16 vCPUs (AMD EPYC).", "Our DFT code, r²SCAN single point with band energies (10 atoms, 6×6×6 k-mesh, bands at 4 k-points): 8 s on 4 vCPUs (AMD EPYC).", "Our DFT code, r²SCAN DFPT Γ-point phonons, permittivity and Born charges with their ground state (10 atoms, 5×5×5 k-mesh, further k-points of its own for the field's response): 13 s on 16 vCPUs (AMD EPYC).", "pydefect, finite-size charge corrections, 26 runs: 2 to 4 s each on 4 vCPUs, summing to 67 s.", "Its runs, timed or not, include those on the perfect crystal, and the semilocal search for the defect's structures."]}}